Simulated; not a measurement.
{"formula": "Ti2ON2", "space_group": "P1", "property": "elastic stiffness", "method": {"name": "r²SCAN, from the stresses under strains of about 1% with the atoms relaxed, at 0 K", "program": "dft", "known_error": "In our tests of r²SCAN on semiconductors and insulators without moments, the bulk modulus was typically 6% from the measured one (167 crystals), and the shear modulus 4%, mostly too high (57)."}, "notes": ["The constants are the independent ones, in Voigt's notation, with x along a and y in the plane of a and b.", "The first three moduli are a polycrystal's, as Hill's means of Reuss's and Voigt's bounds, and they give the sound speeds and the Debye temperature. The hydrostatic bulk modulus is a single crystal's, in the limit of zero pressure. The minimum conductivity is Cahill's estimate of what vibrations alone would carry in the same solid fully disordered, at high temperature, and isn't the crystal's.", "An elastically stable crystal can still have unstable vibrations.", "The remaining notes are on the crystal's structure and ground state.", "The gap in r²SCAN is typically 20 to 30% too narrow, by our tests."], "structure": {"cell": {"a": 8.136, "b": 8.163, "c": 8.177, "alpha": 109.53, "beta": 109.42, "gamma": 109.27}, "sites": [["Ti", "1a", 0, 0, 0], ["Ti", "1a", 0.007, 0.4925, 0.5024], ["Ti", "1a", 0.0463, 0.6968, 0.242], ["Ti", "1a", 0.2189, 0.1702, 0.4542], ["Ti", "1a", 0.2597, 0.466, 0.221], ["Ti", "1a", 0.2698, 0.9573, 0.7089], ["Ti", "1a", 0.3009, 0.7449, 0.9567], ["Ti", "1a", 0.4666, 0.2081, 0.17], ["Ti", "1a", 0.4909, 0.9091, 0.4094], ["Ti", "1a", 0.5158, 0.423, 0.9139], ["Ti", "1a", 0.546, 0.708, 0.7505], ["Ti", "1a", 0.7171, 0.6672, 0.4666], ["Ti", "1a", 0.7436, 0.9575, 0.1993], ["Ti", "1a", 0.7565, 0.4658, 0.7055], ["Ti", "1a", 0.7944, 0.2534, 0.963], ["Ti", "1a", 0.9708, 0.2167, 0.6641], ["O", "1a", 0.0277, 0.2174, 0.9294], ["O", "1a", 0.2052, 0.9497, 0.9302], ["O", "1a", 0.21, 0.1893, 0.7183], ["O", "1a", 0.4886, 0.4653, 0.1659], ["O", "1a", 0.7127, 0.1809, 0.669], ["O", "1a", 0.7646, 0.9161, 0.4425], ["O", "1a", 0.9794, 0.735, 0.4732], ["O", "1a", 0.9811, 0.906, 0.1947], ["N", "1a", 0.0197, 0.4465, 0.2456], ["N", "1a", 0.0319, 0.4908, 0.7577], ["N", "1a", 0.2434, 0.6803, 0.1578], ["N", "1a", 0.2626, 0.2266, 0.2521], ["N", "1a", 0.2941, 0.7255, 0.6981], ["N", "1a", 0.3057, 0.9678, 0.4843], ["N", "1a", 0.481, 0.6894, 0.4786], ["N", "1a", 0.48, 0.415, 0.6592], ["N", "1a", 0.5209, 0.6822, 0.9855], ["N", "1a", 0.5281, 0.1813, 0.9391], ["N", "1a", 0.5294, 0.0067, 0.2157], ["N", "1a", 0.7147, 0.4118, 0.433], ["N", "1a", 0.7501, 0.9978, 0.9768], ["N", "1a", 0.7953, 0.5084, 0.9831], ["N", "1a", 0.8106, 0.7343, 0.7482], ["N", "1a", 0.9922, 0.2293, 0.4345]], "relaxed_in": "r²SCAN", "starting_structure": "a calculated one from the Materials Project"}, "values": {"bulk_modulus_GPa": 231, "shear_modulus_GPa": 115, "young_modulus_GPa": 295, "poisson_ratio": 0.29, "elastically_stable": true, "elastic_constants_GPa": {"C11": 386, "C12": 161, "C13": 160, "C22": 381, "C23": 150, "C33": 373, "C44": 116, "C55": 117, "C66": 118, "C14": 2.3, "C15": -1.9, "C16": -1.7, "C24": -1.1, "C25": -1.2, "C26": -2.1, "C34": 0.7, "C35": 0.8, "C36": -0.1, "C45": 3.1, "C46": -1.2, "C56": -0.9}, "density_g_per_cm3": 4.43, "hydrostatic_bulk_modulus_GPa": 231, "bulk_modulus_bounds_GPa": [231, 231], "shear_modulus_bounds_GPa": [114, 115], "universal_anisotropy_index": 0.01, "bulk_over_shear_modulus": 2.02, "young_moduli_along_x_y_z_GPa": [288, 291, 285], "linear_compressibilities_along_x_y_z_per_TPa": [1.36, 1.45, 1.51], "longitudinal_sound_speed_km_per_s": 9.31, "transverse_sound_speed_km_per_s": 5.09, "mean_sound_speed_km_per_s": 5.67, "debye_temperature_K": 772, "minimum_lattice_thermal_conductivity_W_per_m_K": 2.3}, "ground_state": {"method": "r²SCAN", "program": "dft", "energy_above_hull_meV_per_atom": 59, "magnetic_order": "none"}, "run_times": {"this_property": ["r²SCAN relaxation in a fixed cell for the elastic constants, 8 runs (40 atoms, 48 k-points): from 28 s to 92 s (both of those: 5 steps) on 16 vCPUs, summing to 8.4 min.", "r²SCAN relaxation in a fixed cell for the elastic constants, 5 runs (40 atoms, 48 k-points): from 5 s (3 steps) to 6 s (5 steps) on one H100 GPU, summing to 28 s.", "Together these used 2.2 vCPU-hours and 28 s of an H100."]}}